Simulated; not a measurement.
{"formula": "K2HgSnTe4", "space_group": "I-42m", "property": "orbital make-up of the electronic states", "method": {"name": "r²SCAN+rVV10, with Löwdin's projections of the states", "program": "our DFT code", "known_error": "In our tests on 61 crystals, our DFT code and VASP agreed within 0.05 eV on a centre and 1 point on a share nine times in ten, but another choice of orbitals often changes a share by 10 to 60% of itself, and typically moves a centre by 0.1 eV, or by 0.3 for an early metal's d and 0.7 for a metal's p."}, "notes": ["Our DFT code projects the states on free atoms' orbitals, made orthogonal by Löwdin's method, and our own script averages over energy, so counts and shares are approximate.", "A shell's centre is the mean energy of the middle 80% of its filled states, over all its element's atoms, and its marks are the means around their 10% and 90% points. Its count includes its share of the bonds, so a formally empty shell has one too.", "Energies are from the valence-band top, and states are counted down to −17 eV. A shell may have gaps between its marks, so its centre is a mean and needn't be a level. Weight in a distant band can pull a mark far out, and the centre too.", "The shares of the highest filled and the lowest empty state are means over any states that are degenerate with them. Those within 0.3 eV can differ, since a flatter band nearby can outweigh that state.", "The rest of the states lies in shells that aren't named, such as most elements' outer s, or in no orbital, as between the atoms. Most metals' empty p shells aren't projected on, so their neighbours' counts and shares take in part of that weight.", "These states are calculated without spin–orbit coupling, which would split Hg 5d, Sn 5p and Te 5p.", "The remaining notes are on the crystal's structure and ground state.", "Without spin–orbit coupling, a narrow gap in r²SCAN+rVV10 of a compound of Sb, Te, Hg or Tl can be too wide as well as too narrow.", "With spin–orbit coupling a gap in r²SCAN+rVV10 is usually too narrow, so it needn't be nearer the real one than the gap without."], "values": {"filled_shells": {"K 3p": {"electrons_per_atom": 6.0, "centre_eV": -13.79, "lower_mark_eV": -13.9, "upper_mark_eV": -13.7}, "Hg 5d": {"electrons_per_atom": 10.0, "centre_eV": -6.38, "lower_mark_eV": -6.7, "upper_mark_eV": -5.9}, "Sn 5s": {"electrons_per_atom": 1.4, "centre_eV": -7.56, "lower_mark_eV": -11.4, "upper_mark_eV": -5.6}, "Sn 5p": {"electrons_per_atom": 2.3, "centre_eV": null, "lower_mark_eV": null, "upper_mark_eV": -1.7}, "Te 5s": {"electrons_per_atom": 1.8, "centre_eV": -10.33, "lower_mark_eV": -11.3, "upper_mark_eV": -6.7}, "Te 5p": {"electrons_per_atom": 4.7, "centre_eV": -1.57, "lower_mark_eV": -4.3, "upper_mark_eV": -0.4}}, "shares_within_0.3_eV_of_the_valence_band_top_percent": {"Te 5p": 94, "Hg 5d": 2, "Sn 5p": 1, "the rest": 3}, "shares_within_0.3_eV_of_the_conduction_band_bottom_percent": {"Te 5p": 53, "Sn 5s": 25, "Sn 5p": 1, "the rest": 21}, "shares_of_the_highest_filled_state_percent": {"Te 5p": 96, "Hg 5d": 2, "Sn 5p": 1, "the rest": 2}, "shares_of_the_lowest_empty_state_percent": {"Te 5p": 51, "Sn 5s": 26, "the rest": 23}}, "structure": {"cell": {"a": 8.576, "c": 7.343}, "sites": [["K", "4c", 0, 0.5, 0], ["Hg", "2a", 0, 0, 0], ["Sn", "2b", 0, 0, 0.5], ["Te", "8i", 0.1781, 0.1781, 0.2616]], "relaxed_in": "r²SCAN+rVV10", "starting_structure": "a calculated one from the Materials Project"}, "ground_state": {"method": "r²SCAN+rVV10", "program": "our DFT code", "energy_above_hull_meV_per_atom": 0, "magnetic_order": "none"}, "notes_on_the_results": {"notes": ["Part of Sn 5p lies far down, among the s bands, which pull its lower mark down to −10.5 eV, and can pull its centre too, which comes out at −4.17 eV, so neither is given as a value.", "The highest energy at which K 3p holds most of the states is −13.64 eV, and the next band begins 1.90 eV above that."]}, "run_times": {"this_property": ["Our DFT code, r²SCAN+rVV10 single point with density of states (8 atoms, 6×6×6 k-mesh, 10×10×10 k-mesh for the density of states): 15 s on 16 vCPUs (AMD EPYC)."]}}